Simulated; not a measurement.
{"formula": "Ga2PbAt6", "space_group": "R3", "property": "relaxed structure and formation energy", "method": {"name": "r²SCAN+rVV10", "program": "dft", "known_error": "On layered crystals in our tests, it missed measured formation enthalpies by 0.08 eV per atom and volumes by 1.9% on average."}, "notes": ["A learned potential took the relaxation's first steps, and DFT finished it. No distortion of lower symmetry was looked for, except any that an order of spins or orbitals brings, so the crystal may be unstable against one.", "The values with spin–orbit coupling rest on a further run, with no atom moved. All the others leave it out. In our tests on four compounds of Pb, formation energies lay 0.12 eV per atom below measured enthalpies on average without the coupling, and 0.03 below with it.", "The hull is built from a list of measured and predicted phases of these elements, in the same method. Most of those were relaxed by a learned potential and then loosely by DFT, which in a few left the potential's cell as it was.", "A label such as Ga1 counts that element's sites, in the structure's order.", "Our list of phases has no other structure of this formula, so none was compared.", "Nearly all the compounds of At from which the hull is built are copies of like elements' compounds, so a missing competing phase is likelier than usual.", "Spin–orbit coupling, left out unless a result names it, is strong in At. In our r²SCAN tests it raised four astatides' formation energies by 0.2 eV per At atom, lowered KAtF₄'s by as much, and narrowed the astatides' gaps by up to 0.9 eV.", "Astatine has no stable isotope, so this crystal is radioactive.", "Its two gaps alone don't show whether spin–orbit coupling has inverted the bands.", "Without spin–orbit coupling, the gap in r²SCAN+rVV10 of a compound of Pb, Bi or Po can be far wider than the real one, as it is in PbTe and Bi₂Te₃.", "With spin–orbit coupling a gap in r²SCAN+rVV10 is usually too narrow, unless the bands are inverted, so it needn't be nearer the real one than the gap without."], "values": {"formation_energy_eV_per_atom": -0.432, "energy_above_hull_meV_per_atom": 0, "band_gap_eV": 1.78, "gap_is_direct": true, "least_direct_gap_eV": 1.78, "density_g_per_cm3": 6.91, "volume_Å3_per_atom": 42.91, "magnetic_order": "none", "formation_energy_with_spin_orbit_eV_per_atom": -0.328, "band_gap_with_spin_orbit_eV": 1.12, "least_direct_gap_with_spin_orbit_eV": 1.12, "dimensions_of_bonding": 2, "is_polar": true, "nearest_neighbours_Å": {"Ga–Ga": 2.4, "Ga–At": 2.71, "Pb–At": 3.33}, "neighbours": {"Ga1": "1 Ga at 2.40 Å and 3 At at 2.71 Å [GaAt₃, with angles of 108°]", "Ga2": "1 Ga at 2.40 Å and 3 At at 2.71 Å [GaAt₃, with angles of 109°]", "Pb": "6 At at 3.33 Å [PbAt₆ octahedron, angles 83 to 98°]", "At1": "1 Ga at 2.71 Å and 1 Pb at 3.33 Å (Ga–At–Pb 97°)", "At2": "1 Ga at 2.71 Å and 1 Pb at 3.33 Å (Ga–At–Pb 96°)"}, "lowest_mixture_of_other_formulas": [{"formula": "GaAt3", "space_group": "P2_1/c", "share_of_atoms": 0.444, "formation_energy_eV_per_atom": -0.352, "structure_is_by_analogy": true}, {"formula": "PbAt2", "space_group": "R-3m", "share_of_atoms": 0.333, "formation_energy_eV_per_atom": -0.57, "structure_is_by_analogy": true}, {"formula": "GaAt", "space_group": "C2/m", "share_of_atoms": 0.222, "formation_energy_eV_per_atom": -0.243, "structure_is_by_analogy": true}], "energy_above_that_mixture_meV_per_atom": -32}, "structure": {"cell": {"a": 7.563, "c": 23.387}, "sites": [["Ga", "3a", 0, 0, 0], ["Ga", "3a", 0, 0, 0.1025], ["Pb", "3a", 0, 0, 0.3837], ["At", "9b", -0.0003, 0.6715, 0.8094], ["At", "9b", 0.0058, 0.3414, 0.2924]], "relaxed_in": "r²SCAN+rVV10", "before_relaxation": {"source": "a guess, made by putting other elements into another crystal's structure, with its cell estimated from like compounds, by learned potentials and a fit to DFT's volumes", "space_group": "R3", "cell": {"a": 7.557, "c": 24.25}, "sites": [["Ga", "3a", 0, 0, 0], ["Ga", "3a", 0, 0, 0.099], ["Pb", "3a", 0, 0, 0.3826], ["At", "9b", 0.0033, 0.6733, 0.8088], ["At", "9b", 0.0036, 0.3421, 0.2897]]}}, "notes_on_the_results": {"notes": ["The strongest bonds, judged by their lengths, form layers, and the shortest contact between those is At–At at 4.28 Å.", "The formation energy is relative to α-Ga, fcc Pb and solid At₂ (a calculated form, as the solid has never been made).", "The relaxed crystal is itself among the listed phases, one built by analogy with a form of PbGa₂I₆.", "No moments survive from a start with parallel spins.", "The band gap is direct, at the zone-boundary point k = (0, 0, 1.5). Here k is in the reciprocal axes of the conventional cell."]}, "run_times": {"relaxation_and_ground_state": ["The learned potential PET-MAD, first guess at the structure, which DFT may not use (9 atoms): 14 s on 4 vCPUs (AMD EPYC).", "r²SCAN+rVV10 single point, 2 runs (9 atoms): 57 s (16 k-points) and 2.2 min (25 k-points, spin-polarised) on 4 vCPUs (Intel Xeon).", "r²SCAN+rVV10 relaxation (9 atoms, 25 k-points, 25 steps): 20 min on 4 vCPUs (Intel Xeon).", "r²SCAN+rVV10 relaxation (9 atoms, 100 k-points, 2 steps): 45 s on 16 vCPUs (Intel Xeon).", "r²SCAN+rVV10 single point with band energies (9 atoms, 25 k-points, bands at 50 k-points): 19 s on 16 vCPUs (AMD EPYC).", "r²SCAN+rVV10 single point with band energies (9 atoms, 25 k-points, bands at 19 k-points): 75 s on 4 vCPUs (Intel Xeon).", "r²SCAN+rVV10+SOC single point with band energies, 2 runs (9 atoms, 16 k-points): 73 s (bands at 10 k-points) and 20 min (with a search for the band edges over many further k-points) on 16 vCPUs (Intel Xeon).", "Together these used 7.5 vCPU-hours."]}}